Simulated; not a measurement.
{"formula": "Ba6Mg7F26", "space_group": "Immm", "property": "Seebeck coefficient against doping and temperature", "of": {"carriers": "holes"}, "method": {"name": "Boltzmann equation at a constant relaxation time, on HSE06's bands with spin–orbit coupling, as our own script fitted them to its levels and r²SCAN's", "program": "The DFT code and BoltzTraP2 26.3.1", "known_error": "In our only tests with gaps over 1 eV in r²SCAN, on three oxides and TiCoSb, whose gaps reach 2.2 eV, it fell short of all 14 measured coefficients, typically by a third. Our checks add no k-points between the lines that a note describes, so a value can occasionally be off by several times what they show, above all where many bands cross near an edge, as in a supercell."}, "notes": ["Each mass is that of one parabolic band with as many holes and the same conductivity or Seebeck coefficient.", "While one sign of carrier conducts, the coefficient depends on how the relaxation time changes with energy, and not on its length. The second set of values has scattering in proportion to the density of states, which in doped crystals missed measurements by more, nearly always falling short, and sometimes had the wrong sign.", "Doping only moves the Fermi level in the static crystal's bands, which is crude at 10²¹ per cm³. Phonon drag and polarons are left out, and whether the crystal can be so doped or so heated isn't calculated.", "The remaining notes are on the crystal's structure and ground state.", "The gap of a halide in r²SCAN is typically 25 to 35% too narrow, by our tests."], "caution": "Some of these results are doubtful; see the notes after them.", "structure": {"cell": {"a": 5.834, "b": 12.132, "c": 15.038}, "sites": [["Ba", "4i", 0, 0, 0.1468], ["Ba", "8l", 0, 0.2395, 0.351], ["Mg", "2b", 0, 0.5, 0.5], ["Mg", "4f", 0.2532, 0.5, 0], ["Mg", "4g", 0, 0.2323, 0], ["Mg", "4j", 0.5, 0, 0.2789], ["F", "4i", 0, 0, 0.4113], ["F", "4j", 0.5, 0, 0.1303], ["F", "4j", 0.5, 0, 0.4108], ["F", "8l", 0, 0.2193, 0.1274], ["F", "8n", 0.2507, 0.1123, 0], ["F", "8n", 0.2562, 0.3367, 0], ["F", "16o", 0.2322, 0.3865, 0.2421]], "relaxed_in": "r²SCAN", "starting_structure": "a calculated one from the Materials Project"}, "values": {"net_doping_per_cm3": [1e+18, 1e+19, 1e+20, 1e+21], "seebeck_coefficient_microvolt_per_K": {"300 K": [713, 515, 316, 113], "600 K": [764, 565, 366, 167], "900 K": [808, 610, 411, 215]}, "seebeck_coefficient_with_scattering_by_density_of_states_microvolt_per_K": {"300 K": [694, 495, 297, 99], "600 K": [756, 557, 359, 162], "900 K": [794, 596, 398, 200]}, "seebeck_coefficient_by_axis_microvolt_per_K": {"a": {"300 K": [723, 524, 326, 127], "600 K": [817, 619, 422, 233], "900 K": [878, 680, 482, 289]}, "b": {"300 K": [709, 511, 312, 106], "600 K": [744, 546, 347, 141], "900 K": [771, 573, 374, 171]}, "c": {"300 K": [802, 604, 411, 243], "600 K": [865, 667, 468, 268], "900 K": [907, 708, 510, 312]}}, "conductivity_over_relaxation_time_1e18_per_ohm_m_s": {"300 K": [0.0031, 0.031, 0.3, 2.4], "600 K": [0.0016, 0.016, 0.16, 1.3], "900 K": [0.0011, 0.011, 0.1, 0.94]}, "conductivity_over_relaxation_time_by_axis_1e18_per_ohm_m_s": {"a": {"300 K": [0.0013, 0.013, 0.13, 1.1], "600 K": [0.00086, 0.0086, 0.085, 0.78], "900 K": [0.00077, 0.0077, 0.077, 0.74]}, "b": {"300 K": [0.0077, 0.077, 0.76, 5.9], "600 K": [0.0037, 0.037, 0.37, 3.0], "900 K": [0.0022, 0.022, 0.21, 1.8]}, "c": {"300 K": [0.0002, 0.002, 0.02, 0.21], "600 K": [0.00024, 0.0024, 0.024, 0.25], "900 K": [0.00026, 0.0026, 0.026, 0.26]}}, "fermi_level_below_the_valence_band_top_eV": {"300 K": [-0.17, -0.11, -0.05, 0.02], "600 K": [-0.39, -0.27, -0.15, -0.02], "900 K": [-0.63, -0.45, -0.27, -0.08]}, "conductivity_mass_in_electron_masses": {"300 K": [9.1, 9.1, 9.3, 12], "600 K": [18, 18, 18, 21], "900 K": [27, 27, 27, 30]}, "seebeck_mass_in_electron_masses": {"300 K": [5.5, 5.5, 5.4, 4.2], "600 K": [4.0, 4.0, 4.0, 3.6], "900 K": [3.8, 3.8, 3.8, 3.6]}, "highest_power_factor_over_relaxation_time_1e10_W_per_m_K2_s": {"300 K": 4.3, "600 K": 3.9, "900 K": 4.4}, "doping_at_that_power_factor_per_cm3": {"300 K": 4e+20, "600 K": 7e+20, "900 K": 1e+21}, "seebeck_coefficient_at_that_power_factor_microvolt_per_K": {"300 K": 192, "600 K": 200, "900 K": 215}, "gap_of_these_bands_eV": 9.3}, "ground_state": {"method": "r²SCAN", "program": "dft", "energy_above_hull_meV_per_atom": 1, "magnetic_order": "none"}, "notes_on_the_results": {"notes": ["The holes are so heavy that they may hop rather than move in bands, which the calculation assumes.", "The bands are r²SCAN's, corrected by a fit to HSE06's own levels at 36 k-points. Near the edges the fit misses a point that is left out of it by about 2 meV, on average.", "The bands have a gap of 9.30 eV, against a gap of 8.06 eV in r²SCAN with spin–orbit coupling.", "Within 0.3 eV of their top, the valence bands have maxima at Γ (one valley), at the zone-boundary point k = (0.5, 0, 0.5) (one valley, 0.09 eV lower), at Γ (one valley, 0.19 eV lower), at Γ (one valley, 0.20 eV lower) and further off at other points. Here k is in the reciprocal axes of the conventional cell. Valleys with a barrier of under 15 meV between them count as one. Where two bands cross, the interpolation can make the crossing look like a valley.", "The sums count the calculated bands' states within 1.2 eV of the band edges, with BoltzTraP2's limit on the Fermi function's argument (fd._FD_XMAX) set to 60. For the second set, our script finds the mean squared velocity at each energy in bins of 0.005 meV, on up to eight randomly shifted k-meshes.", "BoltzTraP2 interpolated the bands from 227 k-points that symmetry leaves distinct, and misses further points near the edges by about 1 meV. The crystal's lattice planes lie up to 9.4 Å apart, so each k-point near a band edge was put on a line of 12 across the zone, at right angles to those planes. As a check, the sums were repeated with lines of half as many, with other random shifts. That changes the given tables of Seebeck coefficients and conductivities by 4% or less, with a coefficient's size taken as at least 86 μV/K and at most 500.", "The values without an axis are for grains of all orientations side by side. It can conduct under 5% as well along c as it does at best, so the coefficient there is of little use.", "The highest power factor is sought among the dopings of 10¹⁷ to 10²¹ per cm³ that give the coefficient the carriers' own sign, and leave the Fermi level within 0.5 eV of the gap. At 900 K it is still rising at one of those limits."]}, "run_times": {"this_property": ["r²SCAN+SOC single point with band energies, 6 runs (39 atoms, 24 k-points): from 29 s (bands at 6 k-points) to 87 s (bands at 27 k-points) on 16 vCPUs (AMD EPYC), summing to 5.1 min.", "Gaussian-process model of a hybrid's correction to the bands, 3 runs: 1 to 2 s each on 4 vCPUs (AMD EPYC), summing to 4 s.", "HSE06+SOC single point with band energies, 5 runs (39 atoms, 16 k-points, bands at 6 k-points, light settings): 4.7 to 6.8 min each on 16 vCPUs, summing to 27 min.", "r²SCAN+SOC single point with band energies, 4 runs (39 atoms, 24 k-points): from 2.7 min (bands at 43 k-points) to 5.8 min (bands at 44 k-points) on 16 vCPUs (Intel Xeon), summing to 15 min.", "BoltzTraP2, band interpolation and Boltzmann transport, 2 runs (39 atoms, 43 bands): 99 s (134 irreducible k-points) and 1.7 min (227 irreducible k-points) on 4 vCPUs (AMD EPYC).", "BoltzTraP2, band interpolation and search for valleys (39 atoms, 43 bands, 60 irreducible k-points): 6 s on 4 vCPUs (AMD EPYC).", "Together these used 13 vCPU-hours."]}}